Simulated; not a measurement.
{"formula": "K2SeO4", "space_group": "Pnma", "property": "effective masses", "method": {"name": "r²SCAN without spin–orbit coupling or phonons, as the bare bands' conductivity masses, averaged over each edge's carriers at 300 K", "program": "The DFT code and BoltzTraP2 26.3.1", "known_error": "We have no test on bands as narrow as its holes', whose masses depend strongly on the functional, and whose real carriers often hop as small polarons, while in our tests the electrons' masses of 12 semiconductors were 8% off HSE06's."}, "notes": ["A carrier's mass is the harmonic mean over directions.", "The distance to the next band is the least at one k-point, among the states within 0.1 eV of the edge.", "A density-of-states mass gives the effective density of states at 300 K, and can lie under the conductivity mass where a band isn't parabolic.", "The remaining notes are on the crystal's structure and ground state.", "The gap in r²SCAN is typically 20 to 30% too narrow, by our tests."], "structure": {"cell": {"a": 7.628, "b": 5.954, "c": 10.422}, "sites": [["K", "4c", 0.0043, 0.25, 0.2055], ["K", "4c", 0.3353, 0.25, 0.9183], ["Se", "4c", 0.2774, 0.25, 0.5795], ["O", "4c", 0.192, 0.25, 0.4336], ["O", "4c", 0.4922, 0.25, 0.5738], ["O", "8d", 0.2068, 0.024, 0.655]], "relaxed_in": "r²SCAN", "starting_structure": "a measured one from the Crystallography Open Database"}, "values": {"electron_mass_mₑ": 0.6, "electron_masses_by_direction_mₑ": {"along b": 0.58, "along a": 0.6, "along c": 0.61}, "electron_density_of_states_mass_mₑ": 0.59, "effective_density_of_conduction_states_at_300_K_per_cm3": 1.1e+19, "conduction_bottom_at": "Γ", "distance_to_the_next_conduction_band_eV": 0.84, "hole_mass_mₑ": 7.7, "hole_masses_by_direction_mₑ": {"along b": 5.2, "along a": 9.1, "along c": 12}, "hole_density_of_states_mass_mₑ": 6.9, "effective_density_of_valence_states_at_300_K_per_cm3": 4.5e+20, "valence_top_at": "Γ", "distance_to_the_next_valence_band_eV": 0.0}, "ground_state": {"method": "r²SCAN", "program": "dft", "energy_above_hull_meV_per_atom": 0, "magnetic_order": "none"}, "run_times": {"this_property": ["r²SCAN single point with band energies, 5 runs (28 atoms, 24 k-points): from 12 s (bands at 30 k-points) to 48 s (bands at 320 k-points) on 16 vCPUs (AMD EPYC), summing to 2.6 min.", "BoltzTraP2, band interpolation and Boltzmann transport (28 atoms, 14 bands, 249 irreducible k-points): 5 s on 4 vCPUs (AMD EPYC).", "Together these used 42 vCPU-minutes."]}}